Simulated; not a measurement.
{"formula": "Rh3SbTe", "space_group": "Pmc2_1", "property": "electric field gradients and quadrupole couplings", "method": {"name": "r²SCAN", "program": "dft", "known_error": "In our tests on 74 crystals, 83 quadrupole couplings of various elements lay typically 10% from the measured ones, and within 25% four times in five, though small ones can be far off."}, "notes": ["The gradients are for atoms at rest. Vzz is the tensor's principal value of largest size. A coupling is the size of eQVzz/h, for the isotope's tabulated quadrupole moment Q (Stone, IAEA, INDC(NDS)-0833, 2021). A site's number counts its element's sites in the structure's order.", "Spin–orbit coupling is left out, which can move the gradients at and beside Sb and Te. In our tests it moved some heavy elements' by next to nothing, and Bi's in Bi₂Se₃ by over half."], "caution": "Some of these results are doubtful; see the notes after them.", "values": {"sites": {"Rh1": {"Vzz_1e21_V_per_m2": 0.77, "asymmetry": 0.84}, "Rh2": {"Vzz_1e21_V_per_m2": -5.09, "asymmetry": 0.36}, "Rh3": {"Vzz_1e21_V_per_m2": 2.63, "asymmetry": 0.73}, "Sb": {"Vzz_1e21_V_per_m2": 20.9, "asymmetry": 0.08, "Vzz_axis": "at 88° to its shortest bond (to Rh)", "isotope": "121Sb", "quadrupole_coupling_size_MHz": 275, "highest_NQR_line_MHz": 82.2}, "Te": {"Vzz_1e21_V_per_m2": -12.0, "asymmetry": 0.69}}}, "structure": {"cell": {"a": 4.114, "b": 7.551, "c": 6.259}, "sites": [["Rh", "2a", 0, 0.0687, 0], ["Rh", "2a", 0, 0.3029, 0.4004], ["Rh", "2b", 0.5, 0.1794, 0.6861], ["Sb", "2b", 0.5, 0.1519, 0.2551], ["Te", "2a", 0, 0.3687, 0.7967]], "relaxed_in": "r²SCAN", "starting_structure": "a calculated one from the Alexandria database"}, "ground_state": {"method": "r²SCAN", "program": "dft", "energy_above_hull_meV_per_atom": 33, "magnetic_order": "none"}, "notes_on_the_results": {"notes": ["Among the atoms of Sb, Vzz lies along 2 different directions.", "By Löwdin's projections, Sb's p orbital along the axis of Vzz holds 1.00 electrons, and the two across it 1.10 each on average. These counts move charge from anions to cations, so they compare only between sites with like neighbours, and to about 0.03 electron. In our tests an imbalance of under 0.2 electron followed the gradient poorly.", "At Rh1, Rh2, Rh3 and Te, a coarser mesh of k-points may change the gradient by up to a quarter, or by 0.04 × 10²¹ V/m² where it is small.", "Where the asymmetry is near 1, Vzz's sign and axis say little."]}, "run_times": {"this_property": ["r²SCAN single point with electric field gradients, 2 runs (10 atoms): 20 s (924 k-points) and 41 s (2,016 k-points) on 16 vCPUs (AMD EPYC).", "r²SCAN single point (10 atoms, 450 k-points): 76 s on 4 vCPUs (AMD EPYC).", "Together these used 21 vCPU-minutes."]}}